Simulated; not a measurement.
{"formula": "BaPdTe", "space_group": "I4_1md", "property": "band gap", "method": {"name": "HSE06, without phonons or spin–orbit coupling, but for the values that name the coupling", "program": "dft", "known_error": "In our tests on nine compounds of Pd, Pt or Ir without moments, none an oxide, fluoride or chloride, HSE06 missed the measured gap by 0.3 eV on average, either way."}, "notes": ["The change that spin–orbit coupling makes to the gap is from HSE06 made self-consistent with it."], "values": {"band_gap_eV": 1.07, "gap_type": "direct", "valence_top_at": "Γ", "conduction_bottom_at": "Γ", "least_direct_gap_eV": 1.07, "band_gap_with_spin_orbit_eV": 1.06, "least_direct_gap_with_spin_orbit_eV": 1.06}, "structure": {"cell": {"a": 4.625, "c": 16.292}, "sites": [["Ba", "4a", 0, 0, 0], ["Pd", "4a", 0, 0, 0.4178], ["Te", "4a", 0, 0, 0.584]], "relaxed_in": "r²SCAN+rVV10", "starting_structure": "a calculated one from the Alexandria database"}, "ground_state": {"method": "r²SCAN+rVV10", "program": "dft", "energy_above_hull_meV_per_atom": 60, "band_gap_eV": 0.59, "band_gap_with_spin_orbit_eV": 0.59, "magnetic_order": "none"}, "notes_on_the_results": {"notes": ["The remaining notes are on the crystal's structure and ground state.", "Another structure of this formula, one from Alexandria in space group P6_3/mmc, lies 11 meV per atom below the crystal."]}, "run_times": {"this_property": ["HSE06 single point with band energies, 2 runs (6 atoms): 6 s (25 k-points, bands at 1 k-point) and 28 s (147 k-points, bands at 8 k-points) on 16 vCPUs (AMD EPYC).", "HSE06 single point (6 atoms, 147 k-points): 16 s on 16 vCPUs (AMD EPYC).", "HSE06+SOC single point with band energies (6 atoms, 25 k-points, bands at 1 k-point): 34 s on 16 vCPUs (AMD EPYC).", "Together these used 22 vCPU-minutes."]}}